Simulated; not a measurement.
{"formula": "MgMnB4", "space_group": "P6/mmm", "property": "magnetic ground state among collinear orders", "method": {"name": "r²SCAN", "program": "dft", "known_error": "On metals of V to Ni other than oxides and halides in our tests, it told rightly whether a magnet has a net moment or is an antiferromagnet in 82 of 96, made strong magnets' net moments 14% too large on average, and gave moments to 13 of 22 that have no magnetic order. Its competing phases and elements may have used any of our builds. Put on one zero, their energies agreed within 0.13 meV per atom in nine of ten, but about one magnetic run in fifty ended in another state."}, "notes": ["The moments are spins alone, and a site's is that within a sphere whose radius is about 0.4 of its atom's shortest bond.", "Plain r²SCAN's moments in the antiferromagnetic metals that we tested were about right where the measured ones are large, but 1 to 2 μB too high where those are about 2 μB or less. Plain r²SCAN also gives moments, small or large, to many metals that have no magnetic order."], "caution": "Some of these results are doubtful; see the notes after them.", "structure": {"cell": {"a": 3.029, "c": 6.625}, "sites": [["Mg", "1a", 0, 0, 0], ["Mn", "1b", 0, 0, 0.5], ["B", "4h", "1/3", "2/3", 0.2665]], "relaxed_in": "r²SCAN", "starting_structure": "a calculated one from the Open Quantum Materials Database"}, "values": {"magnetic_order": "antiferromagnetic", "kind_of_order_is_decided_in_this_method": false, "net_moment_μB_per_formula_unit": 0.0, "site_moments_μB": {"Mn": [3.12, -3.12]}, "list_of_orders": [{"order": "the ground state's order (spins opposed in none of the Mn–Mn pairs at 3.02 Å and all at 6.63 Å)", "energy_meV_per_magnetic_atom": -3.3}, {"order": "parallel spins", "energy_meV_per_magnetic_atom": 0}, {"order": "spins opposed in none of the Mn–Mn pairs at 3.02 Å and half at 6.63 Å", "energy_meV_per_magnetic_atom": 0.7}, {"order": "spins opposed in 1/3 of the Mn–Mn pairs at 3.02 Å and all at 6.63 Å", "energy_meV_per_magnetic_atom": 13.0}]}, "ground_state": {"method": "r²SCAN", "program": "dft", "energy_above_hull_meV_per_atom": 46}, "notes_on_the_results": {"notes": ["By their coarse meshes of k-points, the list's energies can be several meV off.", "The crystal lies 46 meV per atom above another structure of this formula, one from OQMD in space group Pbam.", "The magnetic order is undecided, since the lowest states are too close to rank with confidence. One of them has a net moment of 3.1 μB per formula unit, and the values are for another. Spins are parallel out to 6.06 Å, and opposed in all of the Mn–Mn pairs at 6.63 Å and in all at 7.28 Å. The spins form alternating (001) layers, 6.6 Å apart.", "This is the lowest state found from seven collinear starts. The list's distances and energies, per Mn, are from rougher runs with fewer k-points, on the structure relaxed from parallel spins. With the two compared states relaxed and with the full k-points, this state lies 2.8 meV per Mn below parallel spins. The list leaves out further states, from +168 up."]}}